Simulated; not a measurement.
{"formula": "Zr4NiP", "space_group": "P4/mcc", "property": "surface energy and work function", "of": {"face": "(1 0 0)", "termination": "half a plane of P, with Zr at 1.04 Å beneath it as cut"}, "method": {"name": "r²SCAN on a slab", "program": "dft", "known_error": "In our r²SCAN tests, work functions were 0.2 eV too low on average and up to 0.7 (37 faces of 16 crystals), and five elements' mean surface energies within 21% of measurement; compounds' are untested."}, "notes": ["The surface stress is rough: in our test on one face of a metal, it went from 0.8 to 1.9 N/m with the mesh and the thickness.", "The cut leaves half of one plane on each side, and a face that ends in a whole plane can have very different values.", "The cut breaks 29.0 Zr–Zr (2.92 to 3.44 Å), 23.2 Zr–P (2.78 Å) and 5.8 P–P (2.68 Å) bonds per nm², for the two new faces together.", "The slab is bare and stoichiometric. A learned potential (PET-OMat) chose its cut and starting positions, from which r²SCAN relaxed it. A reconstruction may have been missed, and no other thickness was tried."], "values": {"surface_energy_J_per_m2": 1.85, "work_function_eV": 3.9, "tensile_surface_stress_averaged_over_directions_N_per_m": -0.3, "outer_atoms_move_out_from_slab_middle_A": {"P": -0.32}}, "structure": {"cell": {"a": 6.45, "c": 5.35}, "sites": [["Zr", "8m", 0.1589, 0.3384, 0], ["Ni", "2a", 0, 0, 0.25], ["P", "2c", 0.5, 0.5, 0.25]], "relaxed_in": "r²SCAN", "starting_structure": "a calculated one from the Materials Project", "slab": {"atoms": 24, "thickness_A": 12.9, "surface_cell": {"a": 5.35, "b": 6.45, "gamma": 90.0}}}, "ground_state": {"method": "r²SCAN", "program": "dft", "energy_above_hull_meV_per_atom": 84, "magnetic_order": "none"}, "notes_on_the_results": {"notes": ["Another cut of this face gives 2.08 J/m², as the mean of its two sides."]}, "run_times": {"this_property": ["The learned potential PET-OMat, first guess at the structure, which DFT may not use (12 atoms): 7 s on 4 vCPUs (AMD EPYC).", "The learned potential PET-OMat, screening and relaxations of candidate slabs, 4 runs (at most 112 atoms): from 29 s (1 face) to 2.2 min (13 faces) on 16 vCPUs, summing to 3.9 min.", "r²SCAN relaxation in a fixed cell, 4 runs (cell with vacuum): from 68 s (24 atoms, 36 k-points, 6 steps) to 2.2 min (48 atoms, 16 k-points, 6 steps) on 16 vCPUs (Intel Xeon), summing to 6.3 min.", "r²SCAN relaxation in a fixed cell (24 atoms, 42 k-points, cell with vacuum, 5 steps): 70 s on 4 vCPUs (AMD EPYC 9R45).", "r²SCAN single point (36 atoms, 63 k-points, cell with vacuum): 4 s on one H100 GPU.", "r²SCAN single point, 3 runs: from 54 s (24 atoms, 468 k-points) to 1.8 min (12 atoms, 1,008 k-points) on 4 vCPUs, summing to 4.0 min.", "r²SCAN single point, 5 runs: from 13 s (12 atoms, 1,053 k-points) to 73 s (24 atoms, 99 k-points, cell with vacuum) on 16 vCPUs, summing to 3.8 min.", "Together these used 4.1 vCPU-hours and 4 s of an H100.", "These runs were for 5 cuts of its faces together."]}}